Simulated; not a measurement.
{"formula": "C10H8Br2Cl2CuN2", "space_group": "P2_1/c", "property": "band gap", "method": {"name": "HSE06, without phonons or spin–orbit coupling", "program": "dft", "known_error": "In our tests on 44 magnetic insulators of 3d metals, HSE06 missed the measured gap, mostly an edge of absorption, by 0.7 eV on average, and was usually too wide."}, "notes": ["The least direct gap is taken within one spin.", "Excitations within a partly filled d shell can absorb light far below this gap.", "Coordinates of k are in the reciprocal axes of the conventional cell.", "The remaining notes are on the crystal's structure and ground state.", "r²SCAN+rVV10 can choose the wrong magnetic order, or give one to a crystal that really has none."], "caution": "The crystal's structure or ground state is in some doubt; see the notes after the results.", "structure": {"cell": {"a": 8.456, "b": 6.314, "c": 14.213, "beta": 118.65}, "sites": [["N", "4e", 0.2651, 0.0008, 0.0694], ["H", "4e", 0.2176, 0.5018, 0.2951], ["H", "4e", 0.28, 0.7121, 0.1404], ["H", "4e", 0.3809, 0.1994, 0.2684], ["H", "4e", 0.3937, 0.6953, 0.91], ["Cu", "2a", 0, 0, 0], ["C", "4e", 0.353, 0.162, 0.0556], ["C", "4e", 0.3635, 0.502, 0.3324], ["C", "4e", 0.3592, 0.6617, 0.6321], ["C", "4e", 0.4548, 0.1671, 0.8177], ["C", "4e", 0.4605, 0.6711, 0.3966], ["Br", "4e", 0.2081, 0.116, 0.4666], ["Cl", "4e", 0.0122, 0.1723, 0.1432]], "relaxed_in": "r²SCAN+rVV10", "starting_structure": "a measured one from the Crystallography Open Database"}, "values": {"band_gap_eV": 3.27, "gap_type": "between opposite spins", "valence_top_at": "zone-boundary point k = (0, 0.5, 0.5)", "conduction_bottom_at": "zone-boundary point k = (0.5, 0, 0)", "least_direct_gap_eV": 3.7, "least_direct_gap_at": "zone-boundary point k = (0.5, 0, 0)", "sizes_of_the_largest_moments_within_atomic_spheres_μB": {"Cu": 0.65}}, "ground_state": {"method": "r²SCAN+rVV10", "program": "dft", "energy_above_hull_meV_per_atom": 306, "band_gap_eV": 1.41, "magnetic_order": "ferromagnetic", "kind_of_order_is_decided_in_this_method": false}, "notes_on_the_results": {"notes": ["The valence top is in the majority spin, and the conduction bottom in the other.", "The remaining notes are on the crystal's structure and ground state.", "The magnetic order is undecided, since the lowest states are too close to rank with confidence."]}, "run_times": {"this_property": ["HSE06 single point with band energies (50 atoms, 12 k-points, bands at 6 k-points, spin-polarised): 97 s on 32 vCPUs (Intel Xeon)."]}}